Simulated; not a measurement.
{"formula": "RbKCrO4", "space_group": "P2_1/m", "property": "relaxed structure and formation energy", "method": {"name": "r²SCAN", "program": "dft", "known_error": "On oxides and halides in our tests, it missed measured formation enthalpies by 0.07 eV per atom and volumes by 1% on average. Its competing phases and elements may have used any of our builds. Put on one zero, their energies agreed within 0.13 meV per atom in nine of ten, but about one magnetic run in fifty ended in another state."}, "notes": ["The hull is built from a list of measured and predicted phases of these elements, in the same method. Most of those were relaxed by a learned potential and then loosely by DFT, which in a few left the potential's cell as it was.", "In our tests the cohesive energies of 22 transition metals missed by 0.4 eV per atom on average, and a compound carries its elements' errors in proportion.", "A label such as O1 counts that element's sites, in the structure's order.", "The formation energy is relative to bcc Rb, bcc K, antiferromagnetic bcc Cr and O₂ molecules.", "Our list of phases has no other structure of this formula, so none was compared.", "In a chromate or an alkali metal's vanadate, the gap in r²SCAN can be too wide, as four were by 15 to 23% in our tests."], "values": {"formation_energy_eV_per_atom": -2.126, "energy_above_hull_meV_per_atom": 22, "cohesive_energy_eV_per_atom": 4.48, "band_gap_eV": 3.41, "gap_is_direct": false, "least_direct_gap_eV": 3.44, "density_g_per_cm3": 3.26, "volume_Å3_per_atom": 17.51, "magnetic_order": "none", "dimensions_of_bonding": 3, "is_polar": false, "nearest_neighbours_Å": {"Cr–O": 1.63, "K–O": 2.68, "Rb–O": 3.01}, "neighbours": {"Rb": "10 O at 3.01 to 3.28 Å", "K": "9 O at 2.68 to 3.36 Å and 2 Cr at 3.30 and 3.31 Å", "Cr": "4 O (2 at 1.63, 1 at 1.64 and 1 at 1.66 Å) [CrO₄ tetrahedron]", "O1": "1 Cr at 1.66 Å, 4 K (1 at 2.70, 1 at 2.75 and 2 at 3.00 Å) and 1 Rb at 3.07 Å", "O2": "1 Cr at 1.64 Å, 1 K at 2.68 Å and 3 Rb (1 at 3.01 and 2 at 3.05 Å)", "O3": "1 Cr at 1.63 Å, 2 K at 2.72 and 3.36 Å and 3 Rb (1 at 3.03, 1 at 3.17 and 1 at 3.28 Å)"}, "shortest_distances_of_other_pairs_Å": {"Rb–Cr": 3.56, "K–K": 3.67, "Rb–Rb": 3.7, "Rb–K": 3.83}, "lowest_mixture_of_other_formulas": [{"formula": "K2CrO4", "space_group": "Pnma", "share_of_atoms": 0.5, "formation_energy_eV_per_atom": -2.149, "structure_is_from": "the Materials Project"}, {"formula": "Rb2CrO4", "space_group": "Pnma", "share_of_atoms": 0.5, "formation_energy_eV_per_atom": -2.148, "structure_is_from": "the Materials Project"}], "energy_above_that_mixture_meV_per_atom": 22}, "structure": {"cell": {"a": 5.435, "b": 5.892, "c": 7.962, "beta": 106.02}, "sites": [["Rb", "2e", 0.175, 0.25, 0.1141], ["K", "2e", 0.7948, 0.25, 0.4867], ["Cr", "2e", 0.3958, 0.25, 0.7324], ["O", "2e", 0.3106, 0.25, 0.515], ["O", "2e", 0.7094, 0.25, 0.8028], ["O", "4f", 0.2779, 0.0228, 0.7991]], "relaxed_in": "r²SCAN", "before_relaxation": {"source": "a calculated one from the Alexandria database", "space_group": "P2_1/m", "cell": {"a": 5.516, "b": 6.038, "c": 8.16, "beta": 104.82}, "sites": [["Rb", "2e", 0.1782, 0.25, 0.1131], ["K", "2e", 0.7898, 0.25, 0.4819], ["Cr", "2e", 0.3909, 0.25, 0.7298], ["O", "2e", 0.3064, 0.25, 0.5162], ["O", "2e", 0.7032, 0.25, 0.7963], ["O", "4f", 0.2746, 0.0245, 0.7986]]}}, "notes_on_the_results": {"notes": ["DFT reaches this structure both by itself and after a learned potential has taken the relaxation's first steps. No distortion of lower symmetry was looked for, except any that an order of spins or orbitals brings, so the crystal may be unstable against one.", "No moments survive from a start with parallel spins.", "The band gap is indirect, from the zone-boundary point k = (0.5, 0, −0.5) to a point near k = (0.5, 0.38, −0.5). The least direct gap lies at the zone-boundary point k = (0.5, 0, 0). Here k is in the reciprocal axes of the conventional cell."]}, "run_times": {"relaxation_and_ground_state": ["The learned potential PET-OMat, first guess at the structure, which DFT may not use (14 atoms): 9 s on 4 vCPUs (Intel Xeon).", "r²SCAN single point, 3 runs (14 atoms): from 15 s (36 k-points, spin-polarised) to 17 s (40 k-points, spin-polarised) on 4 vCPUs (Intel Xeon), summing to 47 s.", "r²SCAN relaxation, 2 runs (14 atoms): 5 s (40 k-points, 2 steps) and 17 s (36 k-points, 11 steps) on 16 vCPUs (Intel Xeon).", "r²SCAN relaxation (14 atoms, 24 k-points, 6 steps): 11 s on 4 vCPUs (Intel Xeon).", "r²SCAN single point with band energies (14 atoms, 40 k-points, bands at 108 k-points): 8 s on 16 vCPUs (Intel Xeon).", "r²SCAN single point with band energies, 2 runs (14 atoms, 40 k-points): 13 s (bands at 15 k-points) and 21 s (bands at 49 k-points) on 4 vCPUs (Intel Xeon).", "Together these used 15 vCPU-minutes."]}}